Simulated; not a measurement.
{"formula": "Y6As5F", "space_group": "C2/m", "property": "band gap", "method": {"name": "HSE06, without phonons or spin–orbit coupling", "program": "dft", "known_error": "In our tests HSE06 closed several narrow gaps, of up to 0.3 eV, and an optical one of 0.75 eV. A zero can also be false where the real crystal has a lower symmetry."}, "notes": ["The calculation keeps the crystal's symmetry, so it could miss a gap that needs orbitals or charges to order, or atoms to pair."], "structure": {"cell": {"a": 7.039, "b": 12.164, "c": 7.034, "beta": 109.44}, "sites": [["Y", "4i", 0.2442, 0, 0.7555], ["Y", "8j", 0.2455, 0.17, 0.2469], ["As", "2a", 0, 0, 0], ["As", "4g", 0, 0.3348, 0], ["As", "4h", 0, 0.1669, 0.5], ["F", "2d", 0, 0.5, 0.5]], "relaxed_in": "r²SCAN", "starting_structure": "a guess, made by putting other elements into a known structure and scaling its cell"}, "values": {"band_gap_eV": 0.0}, "ground_state": {"method": "r²SCAN", "program": "dft", "energy_above_hull_meV_per_atom": 91, "band_gap_eV": 0.0, "magnetic_order": "none"}, "run_times": {"this_property": ["HSE06 single point with band energies (12 atoms, 63 k-points, bands at 8 k-points): 75 s on 16 vCPUs (Intel Xeon)."]}}